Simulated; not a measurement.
{"formula": "In2Te3", "space_group": "I4_1md", "property": "dielectric response", "method": {"name": "r²SCAN perturbation theory for the field, and r²SCAN+rVV10 finite displacements for the vibrations, at 0 K", "program": "dft", "known_error": "In our tests against measurements, in r²SCAN, electronic permittivities of main-group and closed-shell compounds were typically 4% too high (65 crystals), and static ones under 20 were 4% off (85, mostly measured at room temperature)."}, "notes": ["In our tests on crystals that have gaps under 1.5 eV and no Pb or Bi, the electronic permittivity was up to 40% off.", "The indices and the reflectance, at normal incidence, hold well below the gap and above the vibrations, and the polarisability is by Clausius and Mossotti's relation. A single permittivity is a mean over directions, and the single index and the reflectance follow from the mean electronic permittivity. The principal indices are listed lowest first, and the birefringence is their spread.", "Tensors have x along a and y in the plane of a and b, and a Born tensor is that of the atom at its site's listed position, with a row for each direction of the field. An element's sites are numbered in the structure's order.", "The listed frequencies are harmonic, at Γ and transverse, with each degenerate set given once. Stability away from Γ wasn't calculated.", "The static permittivity is for a cell that keeps its shape, so it leaves out any part from a piezoelectric strain.", "The values leave out spin–orbit coupling.", "The remaining notes are on the crystal's structure and ground state.", "The gap in r²SCAN+rVV10 is typically 20 to 30% too narrow, by our tests.", "With spin–orbit coupling a gap in r²SCAN+rVV10 is usually too narrow, so it needn't be nearer the real one than the gap without."], "caution": "The crystal's structure or ground state is in some doubt; see the notes after the results.", "structure": {"cell": {"a": 8.071, "c": 12.424}, "sites": [["In", "8b", 0, 0.2342, 0], ["Te", "4a", 0, 0, 0.6119], ["Te", "8b", 0, 0.2385, 0.2251]], "relaxed_in": "r²SCAN+rVV10", "starting_structure": "a calculated one from the Alexandria database"}, "values": {"static_permittivity": 9.3, "electronic_permittivity": 6.59, "ionic_permittivity": 2.71, "refractive_index": 2.57, "principal_refractive_indices": [2.493, 2.603, 2.603], "birefringence": 0.109, "reflectance_below_the_gap": 0.193, "electronic_polarisability_Å3_per_formula_unit": 31.4, "static_permittivity_tensor": [[9.88, 0, 0], [0, 9.88, 0], [0, 0, 8.14]], "electronic_permittivity_tensor": [[6.77, 0, 0], [0, 6.77, 0], [0, 0, 6.22]], "born_charges_e": [{"site": "In", "mean": 2.46, "tensor": [[1.67, 0, 0], [0, 3.41, 0.19], [0, 0.75, 2.29]]}, {"site": "Te1", "mean": -1.49, "tensor": [[-2.66, 0, 0], [0, -0.7, 0], [0, 0, -1.1]]}, {"site": "Te2", "mean": -1.71, "tensor": [[-1.92, 0, 0], [0, -1.48, -0.67], [0, -0.57, -1.74]]}], "infrared_active_frequencies_cm-1": [28, 35, 49, 74, 121, 124, 142, 153, 163, 188, 205], "permittivity_that_each_adds": [0.33, 0.22, 0.02, 0.16, 0.02, 0.33, 0.89, 0.4, 0.03, 0.25, 0.07], "other_optical_frequencies_cm-1": [26, 47, 52, 101, 127, 132, 136, 168, 198], "highest_polar_longitudinal_frequency_cm-1": 209}, "measured": ["Measured on In2Te3 (F-43m): static permittivity 16 (298 K).", "Measured on In2Te3 (α, F-43m): static permittivity 16."], "ground_state": {"method": "r²SCAN+rVV10", "program": "dft", "energy_above_hull_meV_per_atom": 39, "magnetic_order": "none"}, "notes_on_the_results": {"notes": ["Of the 2.71 that the ions add to the mean permittivity, 0.89 comes from the vibration at 142 cm⁻¹ (kinetic energy 60% Te and 40% In), 0.40 from that at 153 cm⁻¹ (57% Te and 43% In) and 0.33 from that at 124 cm⁻¹ (83% Te and 17% In). The lowest vibration that adds 0.1 or more is at 28 cm⁻¹ (89% Te and 11% In), and adds 0.33. The polar vibrations' mean frequency, weighted by what each adds and taken over inverse squares, is 61 cm⁻¹.", "The lowest optical vibration's kinetic energy is 54% Te and 46% In, and the highest one's 72% In and 28% Te.", "The remaining notes are on the crystal's structure and ground state.", "The crystal lies 39 meV per atom above another structure of this formula, one from our own calculations in space group Cc."]}, "run_times": {"this_property": ["r²SCAN+rVV10 finite-difference Γ-point phonons with their ground state (10 atoms, 75 k-points): 75 s on 16 vCPUs (AMD EPYC).", "r²SCAN DFPT permittivity and Born charges with their ground state (10 atoms, 75 k-points, further k-points of its own for the field's response): 66 s on 16 vCPUs (AMD EPYC).", "Together these used 38 vCPU-minutes."]}}